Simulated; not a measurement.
{"property": "core-level binding energies and their shifts (XPS)", "surface": "β-Si₃N₄(0001) with 6.0 NH₂ and 6.0 NH per nm²", "species": "Al(NMe2)3 (tris(dimethylamido)aluminium), adsorbed whole. Its Al is bonded to 1 N of the surface. It accepts 2 hydrogen bonds.", "structure_from": "r²SCAN+rVV10 in our DFT code relaxed it, after a search with a learned potential. It's the lowest structure found in which the adsorbate stays whole, and its reactions, which may lead lower, weren't searched for. In that functional it lies at -1.39 eV from the clean slab and the free adsorbate.", "series": ["Core levels after adsorption of compounds of Al on β-Si₃N₄(0001) with 6.0 NH₂ and 6.0 NH per nm², changing the ligands", "Core levels after adsorption of Al(NMe2)3 on the metals, nitrides and oxides that meet in selective deposition, changing the surface"], "slab": "The slab was cut from the bulk crystal, with five atomic planes. Its lowest layers are held at the bulk's places, and their cut bonds are capped with H. Its top was annealed with the learned potential PET-MAD-S 1.6, and r²SCAN+rVV10 then chose among several forms. Here its cell has 45 Si, 72 N, 63 H, Al and 6 C in all, on 1.50 nm², which makes 0.67 of the added species per nm². The crystal's own narrow channels run straight through the slab, to its held back.", "definition": "A binding energy is the energy that takes one electron out of that atom's core shell, with the other electrons relaxed and the nuclei held, as in the main line of an X-ray photoelectron spectrum (XPS). It counts from the clean face's vacuum level, with the substrate's own lines held where they are on the clean face, as spectra are aligned in practice. A measured spectrum counts from the sample's Fermi level, and so lies several eV lower, so it's the distances between the lines here, the substrate's included, that compare with one. A shift is this line less the other, so that a positive one is a higher binding energy. Its initial-state part is the change in the depth of the shell's Kohn–Sham level without a hole, and its final-state part is the rest, which is negative where the hole is better screened. Satellites, multiplets and vibrations are left out.", "method": "Plane-wave PAW DFT in VASP 6.6.1, in r²SCAN, HSE06 and PBEsol, all on that one structure, with a cutoff of 450 eV, real-space projectors, Gaussian smearing of 0.05 eV, the Γ point, and the Coulomb kernel cut off across the vacuum. The PAW files are Si_GW, N_GW, H, Al_GW and C. Each energy is the difference of two self-consistent total energies, with and without the hole (ΔSCF). The hole is spherical and has no spin, and the rest of the core is frozen. The runs have no spin. The electron leaves the slab. Our own classical correction turns the thin slab, with a hole in every cell, into a thick solid with one hole. It treats the hole as a charge in a layered dielectric (after Komsa and Pasquarello, Phys. Rev. Lett. 110, 095505, 2013), whose permittivity is the slab's own answer to a field in r²SCAN. With a hole the bands' fillings are held, with few or no empty bands, so VASP's warnings of too few bands and of their order are expected. The energy is minimised until a step gains under 3 meV, or for at most 16 steps (twice, if those still gain over 30), in PBEsol from the ground state's orbitals, and then in each other functional from the last one's. That aims at the state which grows out of the ground state, though where the hole pulls an empty level down, electrons can drift into it. Charges are Bader's, from critic2, and count the hole's own. They're only a rough guide to a shift, since a hole makes its atom's basin swell, and the border between two atoms of one element moves easily. So a species' gain of Bader electrons overstates what the hole draws from the slab, most of all where its atom is bonded to the surface. A bond here is a distance within about 0.4 Å of the sum of two covalent radii.", "scale": "The calculation gives only differences, so each functional is made to match one measured line of each element, which no shift depends on: Al 2p3/2 at 72.7 eV from the Fermi level in aluminium (as given by Preobrajenski et al., 2021), with HSE06 made to match r²SCAN on AlCl3 gas instead; N 1s at 405.52 eV in NH3 gas (as given by Jana and Herbert, 2023); C 1s at 290.84 eV in CH4 gas (as given by Wang and Chong, 2025); Si 2p3/2 at 107.1 eV in SiH4 gas (our estimate from the 107.3 eV that Ozaki et al., 2016 give for Si 2p, which we take for the doublet's centre). ", "known_errors": "Our lab check was on OH, water and small molecules on oxides, half of them on TiO₂. r²SCAN missed 14 measured shifts between two lines of one element in one sample by 0.30 eV on average, or 11% of their mean size (HSE06 by 0.31 eV and PBEsol by 0.29 eV), and by 1.1 at most, and had the right sign in 14 of the 14 of 0.2 eV or more. It missed 4 distances between lines of unlike elements by 0.34 eV on average, or 0.16% (HSE06 by 0.26 eV and PBEsol by 0.53 eV), and by 0.5 at most. That met our own marks. It had no case like this one, with such a species on this sort of substrate, so these values' errors may be larger. The scale of Al is set in a metallic crystal, and carries over to other materials less well. On such scales r²SCAN's binding energies of gases were off from measurements by -0.1 to +0.1 eV for Sn, -1.2 to -0.3 eV for Ti, -1.1 to -0.3 eV for Cr, +0.3 to +0.4 eV for Fe and +0.2 to +0.9 eV for Co (at most 0.3%), and no other element was tested. A distance between such a line and another element's has that error too, and shifts between like compounds should be surer. On the molecules by which we chose the PAW files, r²SCAN's shifts differed on average from those of all-electron PySCF, whose whole core relaxes, by 0.15 eV for Al (6%; 6 molecules; 0.09 eV in the final-state part alone), 0.04 eV for N (1%; 8 molecules; 0.02 eV in the final-state part alone), 0.05 eV for C (1%; 10 molecules; 0.03 eV in the final-state part alone) and 0.18 eV for Si (7%; 6 molecules; 0.11 eV in the final-state part alone). In tests on a few insulators and semiconductors, a line moved by 0.03 eV on average and 0.16 at most with the holes twice as far apart, at the same coverage (21 holes, in PBEsol); by 0.03 eV on average and 0.10 at most with a thicker slab (9 holes, in PBEsol); by 0.01 eV on average and 0.08 at most with a finer k-mesh (15 holes, in PBEsol); by 0.03 eV on average and 0.13 at most with a cutoff of 600 eV and exact projectors (9 holes, in r²SCAN). Between our thin slabs of one compound, the distance of the substrate's own lines from each other varies by up to about 0.4 eV (0.7 in SrTiO₃). No shift of a surface species from a free molecule was checked against measurements, and such a one also has the error of the face's vacuum level. The lines are for this coverage, and include the field of the species in the other cells. In three PBEsol tests outside metals, a quarter of the coverage moved a line by 0.14 to 0.37 eV, or 14 to 27% of the species' change to the vacuum level. A line also depends on its structure: bonds 0.02 Å shorter moved one molecule's Hf 4f by 0.22 eV.", "substrate": {"about": "Its own lines are of a hole on one atom near the clean slab's middle, which is only 4 Å under its outermost atoms, moved by their initial-state shifts to the mean of that element's atoms there.", "binding_energy_eV": {"Si 2p3/2": {"r²SCAN": 104.67, "HSE06": 104.68, "PBEsol": 104.55}, "N 1s": {"r²SCAN": 400.42, "HSE06": 400.44, "PBEsol": 400.55}}, "standard_deviation_of_those_atoms'_levels_in_r²SCAN_eV": {"Si": 0.05, "N": 0.1}, "electronic_permittivity_in_the_slab's_middle_in_r²SCAN": 4.0, "change_of_the_vacuum_level_from_the_clean_face's_in_r²SCAN_eV": 0.93}, "lines": [{"line": "Al 2p3/2", "atom": "Al1", "which_is": "Al in Al(NMe2)3, bonded to 3 N, and to N of the surface", "atoms_like_it_with_itself": 1, "bond_lengths_ang": {"N": [1.83, 1.84, 1.85], "surface N": [2.0]}, "height_over_the_clean_face's_outermost_heavy_atom_ang": 2.0, "binding_energy_eV": {"r²SCAN": 76.64, "HSE06": 76.56, "PBEsol": 76.49}, "shifts": [{"from": "free Al(NMe2)3's Al bonded to 3 N", "eV": {"r²SCAN": -2.04, "HSE06": -2.13, "PBEsol": -2.07}, "initial-state_part_in_r²SCAN_eV": -1.17, "final-state_part_in_r²SCAN_eV": -0.87}], "in_r²SCAN": {"bader_charge_without_and_with_the_hole_e": [2.42, 2.75], "species'_gain_of_bader_electrons_with_the_hole": 0.18, "correction_for_the_hole's_images_already_included_eV": 2.46}}, {"line": "N 1s", "atom": "N2", "which_is": "N in Al(NMe2)3, bonded to 2 C and Al", "atoms_like_it_with_itself": 3, "bond_lengths_ang": {"C": [1.45, 1.45], "Al": [1.84]}, "hydrogen_bonds": ["accepted from N, 2.24 Å from the H"], "height_over_the_clean_face's_outermost_heavy_atom_ang": 2.3, "binding_energy_eV": {"r²SCAN": 401.22, "HSE06": 401.22, "PBEsol": 401.38}, "shifts": [{"from": "the substrate's own line", "eV": {"r²SCAN": 0.8, "HSE06": 0.78, "PBEsol": 0.83}, "initial-state_part_in_r²SCAN_eV": 0.09, "final-state_part_in_r²SCAN_eV": 0.71}, {"from": "free Al(NMe2)3's N bonded to 2 C and Al", "eV": {"r²SCAN": -2.22, "HSE06": -2.23, "PBEsol": -2.21}, "initial-state_part_in_r²SCAN_eV": -1.36, "final-state_part_in_r²SCAN_eV": -0.86}], "in_r²SCAN": {"bader_charge_without_and_with_the_hole_e": [-1.46, -1.29], "species'_gain_of_bader_electrons_with_the_hole": 0.1, "range_of_the_like_atoms'_initial-state_shifts_from_this_one_eV": [-0.27, 0.01], "correction_for_the_hole's_images_already_included_eV": 2.48}}, {"line": "C 1s", "atom": "C3", "which_is": "C in Al(NMe2)3, bonded to 3 H and N", "atoms_like_it_with_itself": 6, "bond_lengths_ang": {"H": [1.09, 1.1, 1.1], "N": [1.45]}, "height_over_the_clean_face's_outermost_heavy_atom_ang": 3.0, "binding_energy_eV": {"r²SCAN": 288.99, "HSE06": 288.98, "PBEsol": 288.97}, "shifts": [{"from": "free Al(NMe2)3's C bonded to 3 H and N", "eV": {"r²SCAN": -2.06, "HSE06": -2.08, "PBEsol": -2.06}, "initial-state_part_in_r²SCAN_eV": -1.14, "final-state_part_in_r²SCAN_eV": -0.92}], "in_r²SCAN": {"bader_charge_without_and_with_the_hole_e": [0.35, -0.76], "species'_gain_of_bader_electrons_with_the_hole": 0.07, "range_of_the_like_atoms'_initial-state_shifts_from_this_one_eV": [-0.07, 0.17], "correction_for_the_hole's_images_already_included_eV": 2.53}}, {"line": "N 1s", "atom": "N4", "which_is": "surface N bonded to 2 H and Si, and to Al of the species", "atoms_like_it_with_itself": 1, "bond_lengths_ang": {"H": [1.02, 1.03], "Si": [1.8], "species Al": [2.0]}, "hydrogen_bonds": ["donated to N, 2.04 Å from the H"], "height_over_the_clean_face's_outermost_heavy_atom_ang": 0.1, "binding_energy_eV": {"r²SCAN": 402.94, "HSE06": 402.99, "PBEsol": 402.87}, "shifts": [{"from": "the substrate's own line", "eV": {"r²SCAN": 2.52, "HSE06": 2.55, "PBEsol": 2.32}, "initial-state_part_in_r²SCAN_eV": 1.8, "final-state_part_in_r²SCAN_eV": 0.72}], "in_r²SCAN": {"bader_charge_without_and_with_the_hole_e": [-1.72, -1.5], "correction_for_the_hole's_images_already_included_eV": 2.21}}], "agreement_of_the_functionals": {"shifts_whose_sign_they_agree_on": 5, "shifts_whose_sign_they_disagree_on": 0, "their_mean_span": "0.08 eV, or 4% of the shifts' mean size"}, "clean_face's_top_atoms'_binding_energies_in_r²SCAN_eV": ["N bonded to 2 H and Si, 0.0 Å deep: 402.16", "N bonded to H and 2 Si, 1.5 Å deep: 400.95", "N bonded to 3 Si, 1.2 Å deep: 400.59", "N bonded to 3 Si, 2.9 Å deep: 400.64"], "structure": {"about": "In Å, with z along the outward normal. The atoms with lines are numbered, and the rest of the species and the slab's nearest atoms follow.", "cell_ang": [[13.158, 0.0, 0.0], [-6.579, 11.395, 0.0], [0.0, 0.0, 24.0]], "atoms": ["Al1 0.00 0.00 0.00", "N2 0.87 -1.60 0.29", "C3 2.10 -1.51 1.05", "N4 0.16 0.58 -1.91", "C 0.30 -2.92 0.45", "H 2.56 -0.52 0.95", "H 1.95 -1.70 2.12", "H 2.84 -2.25 0.70", "H 0.00 -3.12 1.50", "H 1.02 -3.70 0.18", "H -0.57 -3.06 -0.19", "C 0.72 1.42 2.26", "N 0.86 1.38 0.83", "C 1.97 2.19 0.41", "H 0.51 2.44 2.63", "H 1.64 1.08 2.78", "H -0.10 0.78 2.60", "H 2.93 1.86 0.84", "H 2.08 2.18 -0.68", "H 1.84 3.25 0.71", "C -2.48 -0.90 1.23", "N -1.79 0.09 0.43", "C -2.30 1.42 0.75", "H -2.06 -1.89 1.08", "H -3.56 -0.94 1.00", "H -2.41 -0.69 2.32", "H -1.84 2.18 0.12", "H -2.10 1.70 1.80", "H -3.39 1.48 0.62", "H -0.30 1.49 -1.90", "H 1.15 0.81 -2.10", "Si -0.40 -0.26 -3.40", "H -3.51 0.48 -1.15", "H -2.31 -2.23 -1.13", "H 1.86 2.72 -2.82", "H 2.97 -3.46 -1.18", "H 1.88 -2.29 -1.59", "H 2.92 4.35 -1.13", "N -2.21 -2.83 -1.94", "H 4.36 1.45 -1.11", "H -2.54 -3.77 -1.75", "H 0.00 -2.42 -2.70", "N 2.49 -3.02 -1.95", "H -4.73 1.51 -1.70", "H -2.93 4.05 -1.56", "N -4.07 0.78 -1.94", "N 2.15 1.97 -3.44", "H -1.88 2.76 -2.61", "N 2.46 4.64 -1.98", "N -2.08 -0.46 -3.26", "N 0.33 -1.79 -3.43", "N 0.14 0.55 -4.83", "N 4.42 0.91 -1.97"]}, "run_times": ["the ground state of a slab in VASP, in PBEsol and then r²SCAN and then HSE06, with its answer to a field (187 atoms): 2,344 s on 16 vCPUs (AMD EPYC).", "a core hole of a slab in VASP, in PBEsol and then r²SCAN and then HSE06, 4 runs (187 atoms): 694 to 1,285 s each on 16 vCPUs (AMD EPYC, Intel Xeon)."]}